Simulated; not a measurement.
{"formula": "PdCuAu", "space_group": "Cmcm", "property": "relaxed structure and formation energy", "method": {"name": "r²SCAN", "program": "dft", "known_error": "On alloys and other crystals with few anions or none in our tests, it missed measured formation enthalpies by 0.05 eV per atom and volumes by 1.5% on average. Its competing phases and elements may have used any of our builds. Put on one zero, their energies agreed within 0.13 meV per atom in nine of ten, but about one magnetic run in fifty ended in another state."}, "notes": ["A learned potential took the relaxation's first steps, and DFT finished it. No distortion of lower symmetry was looked for, except any that an order of spins or orbitals brings, so the crystal may be unstable against one.", "The values with spin–orbit coupling rest on a further run, with no atom moved. All the others leave it out.", "The hull is built from a list of measured and predicted phases of these elements, in the same method. Most of those were relaxed by a learned potential and then loosely by DFT, which in a few left the potential's cell as it was.", "In our tests the cohesive energies of 22 transition metals missed by 0.4 eV per atom on average, and a compound carries its elements' errors in proportion.", "The states at the Fermi level are averaged over about 0.1 eV.", "The formation energy is relative to fcc Pd (ferromagnetic in r²SCAN, unlike the real metal; the moments lower that metal by about 10 meV per Pd atom), fcc Cu and fcc Au.", "Our list of phases has no other structure of this formula, so none was compared."], "values": {"formation_energy_eV_per_atom": -0.08, "energy_above_hull_meV_per_atom": 59, "cohesive_energy_eV_per_atom": 3.89, "band_gap_eV": 0.0, "states_at_fermi_level_per_eV_per_atom": 0.29, "unenhanced_sommerfeld_coefficient_mJ_per_K2_per_mol_of_atoms": 0.69, "density_g_per_cm3": 13.77, "volume_Å3_per_atom": 14.75, "magnetic_order": "none", "formation_energy_with_spin_orbit_eV_per_atom": -0.084, "band_gap_with_spin_orbit_eV": 0.0, "states_at_fermi_level_with_spin_orbit_per_eV_per_atom": 0.3, "dimensions_of_bonding": 3, "is_polar": false, "nearest_neighbours_Å": {"Cu–Cu": 2.4, "Cu–Au": 2.56, "Pd–Cu": 2.67}, "neighbours": {"Pd": "6 Cu (4 at 2.67 and 2 at 2.68 Å), 2 Pd at 2.77 Å and 5 Au (4 at 2.90 and 1 at 2.99 Å)", "Cu": "4 Cu (2 at 2.40 and 2 at 2.77 Å), 1 Au at 2.56 Å and 6 Pd (4 at 2.67 and 2 at 2.68 Å)", "Au": "1 Cu at 2.56 Å, 6 Au (2 at 2.77 and 4 at 2.86 Å) and 5 Pd (4 at 2.90 and 1 at 2.99 Å) [cuboctahedron]"}, "lowest_mixture_of_other_formulas": [{"formula": "Pd3Cu2Au3", "space_group": "Immm", "share_of_atoms": 0.667, "formation_energy_eV_per_atom": -0.138, "structure_is_from": "OQMD"}, {"formula": "PdCu2Au", "space_group": "I4/mmm", "share_of_atoms": 0.333, "formation_energy_eV_per_atom": -0.14, "structure_is_from": "OQMD"}], "energy_above_that_mixture_meV_per_atom": 59}, "structure": {"cell": {"a": 2.765, "b": 15.675, "c": 4.083}, "sites": [["Pd", "4c", 0, 0.1057, 0.25], ["Cu", "4c", 0, 0.4596, 0.25], ["Au", "4c", 0, 0.2964, 0.25]], "relaxed_in": "r²SCAN", "before_relaxation": {"source": "a calculated one from the Alexandria database", "space_group": "P2_1/m", "cell": {"a": 2.782, "b": 4.159, "c": 8.053, "beta": 99.77}, "sites": [["Pd", "2e", 0.1026, 0.25, 0.2127], ["Cu", "2e", 0.4675, 0.25, 0.9193], ["Au", "2e", 0.2965, 0.25, 0.5923]]}}, "notes_on_the_results": {"notes": ["The crystal's relaxation began in space group P2_1/m with 6 atoms in the primitive cell, and ended within 0.03 Å of the higher symmetry of space group Cmcm.", "No lower state came from starting with parallel spins."]}, "run_times": {"relaxation_and_ground_state": ["The learned potential PET-MAD, first guess at the structure, which DFT may not use (6 atoms): 12 s on 4 vCPUs (AMD EPYC).", "r²SCAN single point, 4 runs (6 atoms): from 14 s (392 k-points, light settings) to 34 s (392 k-points, spin-polarised, light settings) on 4 vCPUs (Intel Xeon), summing to 90 s.", "r²SCAN relaxation, 2 runs (6 atoms, 7 steps): 16 s (440 k-points) and 28 s (980 k-points) on 16 vCPUs (Intel Xeon).", "r²SCAN single point with band energies (6 atoms, 528 k-points, bands at 659 k-points): 7 s on 16 vCPUs (AMD EPYC).", "r²SCAN single point with density of states (6 atoms, 240 k-points, 1,920-point k-mesh for the density of states): 16 s on 16 vCPUs (Intel Xeon).", "r²SCAN+SOC single point with density of states (6 atoms, 240 k-points, 1,920-point k-mesh for the density of states): 45 s on 16 vCPUs (Intel Xeon).", "Together these used 37 vCPU-minutes."]}}